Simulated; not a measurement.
{"formula": "RbTlHg2F8", "space_group": "P2/m", "property": "electric field gradients and quadrupole couplings", "method": {"name": "r²SCAN", "program": "dft", "known_error": "These runs use's own PAW data, which differ from the ground state's."}, "notes": ["The gradients are for atoms at rest. Vzz is the tensor's principal value of largest size. A coupling is the size of eQVzz/h, for the isotope's tabulated quadrupole moment Q (Stone, IAEA, INDC(NDS)-0833, 2021). A site's number counts its element's sites in the structure's order.", "Spin–orbit coupling is left out, which can move the gradients at and beside Tl and Hg. In our tests it moved some heavy elements' by next to nothing, and Bi's in Bi₂Se₃ by over half.", "We haven't compared a gradient at Tl and Hg with measurement, so the known error doesn't cover it.", "The remaining notes are on the crystal's structure and ground state.", "The gap of a halide in r²SCAN is typically 25 to 35% too narrow, by our tests."], "caution": "Some of these results are doubtful; see the notes after them.", "structure": {"cell": {"a": 5.658, "b": 4.337, "c": 8.119, "beta": 95.36}, "sites": [["Rb", "1a", 0, 0, 0], ["Tl", "1c", 0, 0, 0.5], ["Hg", "2n", 0.4837, 0.5, 0.7353], ["F", "2m", 0.2506, 0, 0.7239], ["F", "2m", 0.2517, 0, 0.3247], ["F", "2n", 0.2314, 0.5, 0.5271], ["F", "2n", 0.2826, 0.5, 0.0591]], "relaxed_in": "r²SCAN", "starting_structure": "a calculated one from the Alexandria database"}, "values": {"sites": {"Rb": {"Vzz_1e21_V_per_m2": -1.29, "asymmetry": 0.92, "isotope": "87Rb", "quadrupole_coupling_size_MHz": 4.17, "highest_NQR_line_MHz": 2.36}, "Tl": {"Vzz_1e21_V_per_m2": 43.6, "asymmetry": 0.45}, "Hg": {"Vzz_1e21_V_per_m2": -37.6, "asymmetry": 0.47, "Vzz_axis": "towards a neighbouring F", "isotope": "201Hg", "quadrupole_coupling_size_MHz": 352, "highest_NQR_line_MHz": 182}, "F1": {"Vzz_1e21_V_per_m2": 8.22, "asymmetry": 0.71}, "F2": {"Vzz_1e21_V_per_m2": 13.6, "asymmetry": 0.24}, "F3": {"Vzz_1e21_V_per_m2": 9.98, "asymmetry": 0.29}, "F4": {"Vzz_1e21_V_per_m2": 16.6, "asymmetry": 0.04}}}, "ground_state": {"method": "r²SCAN", "program": "dft", "energy_above_hull_meV_per_atom": 45, "magnetic_order": "none"}, "notes_on_the_results": {"notes": ["Where the asymmetry is near 1, Vzz's sign and axis say little.", "The remaining notes are on the crystal's structure and ground state.", "The crystal's relaxation began in space group P-1 with 12 atoms in the primitive cell, and ended within 0.03 Å of the higher symmetry of space group P2/m."]}, "run_times": {"this_property": ["r²SCAN single point with electric field gradients (12 atoms, 210 k-points): 71 s on 4 vCPUs (Intel Xeon)."]}}